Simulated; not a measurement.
{"subject": "A step of wet etching: the Sc–N bond of ScCl₂(H₂O)–NHSc(OH)₂(H₂O), attacked in water by H₂O₂, keeping its O–O bond, with 3 further water molecules", "context": "The cluster is a free molecule that stands for one site of ScN, with no lattice to hold it. A metal starts with at most four neighbours here, fewer than it has in many solids, and so may react far more easily than its film. Its levels include its uptake of water, which is taken to be fast, so they aren't like for like with a nonmetal's. It can take up only the case's own few waters, which it shares with any second metal, so it may still have too few. The etchant is met in peroxide baths. Clusters and etchants are crossed systematically, so this needn't be a workable etch, and one step's rate isn't a film's etch rate.", "cluster_smiles": "[OH][Sc]([OH])(<-[OH2])[NH:2][Sc:1](<-[OH2])([Cl])[Cl]", "etchant_smiles": "[OH:3]O", "numbered_atoms": "1 is the centre, 2 leaves it, and 3 or an atom like it attacks. Protons on N, O, S and halogens are free to move, so the names are of the starting forms.", "total_charge": 0, "method": {"search": "A learned potential (OrbMol-v2), with a correction for the solvent that we fitted to DFT, searched at random for the complexes, intermediates and saddles, with protons passing directly or by way of the other molecules. It kept only paths on which the named etchant breaks the named bond, though a water may bind the centre too, and which leave the cluster's other bonds whole. So an attack by another of the molecules, on another bond or on a capping group may be faster. It also left out structures with a further bridge to a metal, which can be much lower. Most of that search ran on a quicker network that we taught to copy the potential, which then refined the lowest. A second search tried more of the waters on each metal, and other ways of sharing them and their protons, at the minima and saddles of the likelier paths, and a third did so again at those that then seemed to decide the barrier. DFT converged those that seemed clearly lower, and ωB97M-V chose among them. B3LYP-D4 binds each of a metal's ligands about 10 kJ/mol more weakly than ωB97M-V. That, and its liking for H₃O⁺, were then allowed for in choosing those forms, the paths and the side wells. All structures are closed shells, so no path by way of radicals, or of the solid's own electrons and holes, was searched.", "structures_and_vibrations": "B3LYP-D4 in PySCF, in a C-PCM continuum of water with SMD's radii (but at least 2 Å for metals), then converged the lowest candidates, followed each saddle downhill to both its ends by relaxations in short steps, and gave the vibrations, by differences of its forces. Its basis is def2-SVP on H to F, and def2-TZVP on heavier atoms without the main groups' f functions, with diffuse functions on N, chalcogens and halogens. Every structure, vibration and energy here is from DFT or beyond. ", "energies": "Final energies are single points by PySCF, in the def2-TZVPD basis with density fitting, in SMD's continuum of water at 25 °C, with SMD18's radii for Br and I and at least 2 Å for each metal. Elements past Kr have def2's scalar-relativistic core potentials, and there is no other relativity, no spin–orbit coupling and no counterpoise correction. The second continuum is C-PCM, with 1.2 times the van der Waals radii (1.32 Å for H, and at least 2.4 Å for metals) and no surface tensions. The values in a vacuum are on the same structures. There most ions with two or more negative charges don't bind their last electrons, which only the basis holds in. CCSD(T) is a composite estimate of its basis limit in a vacuum, with ωB97M-V's solvation energy added: Hartree–Fock in quadruple zeta, MP2's correlation extrapolated from triple and quadruple zeta (both by PySCF), and Psi4's DLPNO-CCSD(T) less its local MP2 in triple zeta, with its normal cut-offs, but for a tight one on pairs and looser ones on triples. The bases are jun-cc-pV(n+d)Z for H, B to F and Al to Cl, cc-pwCVnZ for the d block, and aug-cc-pwCVnZ less its highest diffuse shell for the heavier p block, with core potentials from Cu on. The d block's outer cores and the heavier p block's d shells are correlated, and other cores are frozen. On 14 small reactions of ours, the local approximation was 0.014 eV (0.6% of their mean size) from canonical CCSD(T) on average, and at most 0.04 eV (3%), and bound every complex a little too weakly. ωB97M-V was repeated in def2-QZVPPD, as a check of the basis. Psi4 repeated ωB97M-V as a second code, with PCMSolver's IEF-PCM on the same spheres, in the median of five tilings. It began from PySCF's orbitals in a small basis, and took from PySCF SMD's surface tensions and any core potentials' integrals.", "charges_and_bond_orders": "Charges, Wiberg's bond orders (both in intrinsic atomic orbitals) and frontier levels are ωB97M-V's in SMD. Atoms are numbered by their lines in that point's own structure, and angles are in degrees.", "free_energies": "A free energy adds to each method's energy the zero-point and thermal terms of a rigid rotor and harmonic oscillator, with Grimme's free-rotor entropy for soft modes, at 1 mol/L. Each state is the lowest arrangement that was found for it, with no symmetry number or entropy of conformers, so values are for one bond. Changes of conformer and of hydrogen bonds, the moves of protons away from an intermediate's centre or within the reactants' and products' complexes, and a metal's uptake of water are all taken to be fast.", "barriers_and_rates": "The barrier is the largest rise in free energy along the path, from the separate reactants, their complex, or any intermediate that is reached before that rise's top. B3LYP-D4, with estimated thermal terms, judges which minima off the path are so reached. But where such a minimum seemed deep enough to raise the barrier, and its way in lay within about 30 kJ/mol of that top, ωB97M-V at 25 °C settles it for all methods. Every method's barrier is along the path that is lowest by ωB97M-V, which needn't be its own lowest. Rates are Eyring's, with no tunnelling or recrossing. The continuum is that of pure water at 25 °C at every temperature, which is a rough stand-in for a hot or concentrated bath, and its own entropy is counted in the energy. Bringing molecules together costs a gas's entropy here, so a barrier from the separate reactants probably grows too fast with temperature, by roughly 15 kJ/mol in 100 K, and these rates give no reliable activation energy."}, "known_errors": "These calculations missed their check against measurements, in every method. On 31 measured rates of molecules in water, ωB97M-V's barriers are 13 kJ/mol (17%) off on average, which is over a hundredfold in rate. It orders 49 of 53 clearly different pairs of molecules' rates rightly, but its differences are about as far off as the measured ones are large. Against 19 etch rates of Si, Ge and their compounds, each taken as one site's barrier, it's 27 kJ/mol (30%) off, and orders only 16 of 21 clear pairs rightly, so it doesn't predict selectivities. Its 22 activation energies are 30 kJ/mol (51%) too low on average. No molecule tested an oxidation, fluoride's attack on Si, or any bond of Si or Ge but Si–O, and nothing tested HfO₂, ZrO₂, a low-k film or any III–V compound but AlN. For metals, ωB97M-V's barriers are 15 kJ/mol (29%) too low on average for eight exchanges on dissolved Al and Ga. Against nine etch rates of metals' oxides they are 44 (54%) too low, and order only 8 of 14 clear pairs rightly. In our own tests, three new searches in place of the one, with an earlier and less thorough way of following them up, moved 102 barriers by 4 kJ/mol (6%) on average, 13 of them by over 10, and by at most 26. Converging and vibrating the structures again in a triple-zeta basis on every atom moved 21 smaller cases' barriers by 1.2 kJ/mol (1.4%) on average, and by at most 4. The forces leave out the grid's response. Adding it, on a finer grid, moved 34 structures' free energies by 0.3 kJ/mol on average (0.4% of a typical barrier), and by at most 3.", "separate_reactants": {"about": "The zero of every level is the cluster alone at 1 mol/L, and the etchant together with its waters at 1 mol/L, each in the continuum. The cluster's form has NH₂(Sc)(Sc) and OH(Sc) in place of the named form's NH(Sc)(Sc) and OH₂(Sc), since none was found that is clearly lower by ωB97M-V. Its metal has taken up no more water there, so the other levels include any that it then binds.", "cluster": {"centre": "Sc6", "centre's_charge": 1.23, "centre's_neighbours": [{"atoms": "Sc6–N5", "group": "NH₂(Sc), which leaves", "length_ang": 2.129, "bond_order": 0.54, "charge": -1.03, "hydrogen_bonds_accepted": 0}, {"atoms": "Sc6–O7", "group": "OH", "length_ang": 1.949, "bond_order": 0.73, "charge": -0.84, "hydrogen_bonds_accepted": 1, "angle_from_the_leaving_atom": 103}, {"atoms": "Sc6–Cl8", "group": "Cl", "length_ang": 2.387, "bond_order": 0.82, "charge": -0.51, "hydrogen_bonds_accepted": 0, "angle_from_the_leaving_atom": 111}, {"atoms": "Sc6–Cl9", "group": "Cl", "length_ang": 2.381, "bond_order": 0.82, "charge": -0.51, "hydrogen_bonds_accepted": 0, "angle_from_the_leaving_atom": 106}], "highest_filled_eV": -10.532, "lowest_empty_eV": 0.423}, "etchant_with_its_waters": {"molecules": "H₂O₂ + 3 H₂O", "highest_filled_eV": -10.452}}, "mechanism": "binding first: the metal takes a new group, beside its waters or in place of one, and the bond breaks afterwards", "lowest_path_found": [{"point": "the reactants' complex", "molecules": "Sc₂H₁₃NO₇Cl₂ + H₂O₂", "free_energy_at_25_C_kJ_per_mol": {"ωB97M-V": -86.0, "PBE0-D3(BJ)": -71.7, "r²SCAN-D4": -83.9, "LC-ωPBE-D3(BJ)": -80.8, "ωB97M-V in C-PCM": -107.0}, "energy_without_thermal_terms_by_ωB97M-V_kJ_per_mol": -165.3, "centre": "Sc6", "centre's_charge": 1.18, "centre's_neighbours": [{"atoms": "Sc6–N5", "group": "NH₂(Sc), which leaves", "length_ang": 2.193, "bond_order": 0.48, "charge": -1.01, "hydrogen_bonds_accepted": 0}, {"atoms": "Sc6–O7", "group": "OH₂", "length_ang": 2.262, "bond_order": 0.29, "charge": -0.7, "hydrogen_bonds_accepted": 0, "angle_from_the_leaving_atom": 175}, {"atoms": "Sc6–Cl8", "group": "Cl", "length_ang": 2.598, "bond_order": 0.5, "charge": -0.59, "hydrogen_bonds_accepted": 1, "angle_from_the_leaving_atom": 87}, {"atoms": "Sc6–Cl9", "group": "Cl", "length_ang": 2.462, "bond_order": 0.72, "charge": -0.56, "hydrogen_bonds_accepted": 0, "angle_from_the_leaving_atom": 98}, {"atoms": "Sc6–O13", "group": "OH", "length_ang": 2.004, "bond_order": 0.64, "charge": -0.85, "hydrogen_bonds_accepted": 1, "angle_from_the_leaving_atom": 91}, {"atoms": "Sc6–O14", "group": "OH₂", "length_ang": 2.227, "bond_order": 0.3, "charge": -0.73, "hydrogen_bonds_accepted": 0, "angle_from_the_leaving_atom": 97}]}, {"point": "saddle 1", "what": "Between the two ends of its descents, Sc6–O11 forms.", "unstable_mode_per_cm": "84i", "that_mode_mostly_changes": ["Sc6–O11"], "free_energy_at_25_C_kJ_per_mol": {"ωB97M-V": -71.9, "PBE0-D3(BJ)": -51.9, "r²SCAN-D4": -69.7, "LC-ωPBE-D3(BJ)": -63.2, "ωB97M-V in C-PCM": -104.8}, "energy_without_thermal_terms_by_ωB97M-V_kJ_per_mol": -153.7, "centre": "Sc6", "centre's_charge": 1.17, "centre's_neighbours": [{"atoms": "Sc6–N5", "group": "NH₂(Sc), which leaves", "length_ang": 2.213, "bond_order": 0.42, "charge": -0.99, "hydrogen_bonds_accepted": 0}, {"atoms": "Sc6–O7", "group": "OH", "length_ang": 2.0, "bond_order": 0.66, "charge": -0.86, "hydrogen_bonds_accepted": 1, "angle_from_the_leaving_atom": 85}, {"atoms": "Sc6–Cl8", "group": "Cl", "length_ang": 2.538, "bond_order": 0.62, "charge": -0.61, "hydrogen_bonds_accepted": 0, "angle_from_the_leaving_atom": 177}, {"atoms": "Sc6–Cl9", "group": "Cl", "length_ang": 2.476, "bond_order": 0.68, "charge": -0.58, "hydrogen_bonds_accepted": 0, "angle_from_the_leaving_atom": 91}, {"atoms": "Sc6–O11", "group": "OH(O)", "length_ang": 2.998, "bond_order": 0.08, "charge": -0.4, "hydrogen_bonds_accepted": 0, "angle_from_the_leaving_atom": 69}, {"atoms": "Sc6–O14", "group": "OH", "length_ang": 2.073, "bond_order": 0.47, "charge": -0.84, "hydrogen_bonds_accepted": 2, "angle_from_the_leaving_atom": 91}]}, {"point": "intermediate 1", "what": "an intermediate with the bond whole, and a new group other than water on the metal", "molecules": "Sc₂H₁₅NO₉Cl₂", "free_energy_at_25_C_kJ_per_mol": {"ωB97M-V": -104.0, "PBE0-D3(BJ)": -78.0, "r²SCAN-D4": -99.5, "LC-ωPBE-D3(BJ)": -93.8, "ωB97M-V in C-PCM": -136.7}, "energy_without_thermal_terms_by_ωB97M-V_kJ_per_mol": -171.1, "centre": "Sc6", "centre's_charge": 1.14, "centre's_neighbours": [{"atoms": "Sc6–N5", "group": "NH₂(Sc), which leaves", "length_ang": 2.173, "bond_order": 0.51, "charge": -0.98, "hydrogen_bonds_accepted": 0}, {"atoms": "Sc6–O7", "group": "OH₂", "length_ang": 2.289, "bond_order": 0.27, "charge": -0.71, "hydrogen_bonds_accepted": 0, "angle_from_the_leaving_atom": 177}, {"atoms": "Sc6–Cl8", "group": "Cl", "length_ang": 2.451, "bond_order": 0.73, "charge": -0.55, "hydrogen_bonds_accepted": 0, "angle_from_the_leaving_atom": 98}, {"atoms": "Sc6–Cl9", "group": "Cl", "length_ang": 2.492, "bond_order": 0.66, "charge": -0.58, "hydrogen_bonds_accepted": 0, "angle_from_the_leaving_atom": 90}, {"atoms": "Sc6–O11", "group": "OH(O)", "length_ang": 2.259, "bond_order": 0.29, "charge": -0.42, "hydrogen_bonds_accepted": 0, "angle_from_the_leaving_atom": 99}, {"atoms": "Sc6–O14", "group": "OH", "length_ang": 2.059, "bond_order": 0.51, "charge": -0.86, "hydrogen_bonds_accepted": 2, "angle_from_the_leaving_atom": 89}]}, {"point": "saddle 2", "what": "Between the two ends of its descents, H20 moves from O11 to O3.", "unstable_mode_per_cm": "546i", "that_mode_mostly_changes": ["O3–H20", "O11–H20"], "free_energy_at_25_C_kJ_per_mol": {"ωB97M-V": -107.5, "PBE0-D3(BJ)": -82.4, "r²SCAN-D4": -104.8, "LC-ωPBE-D3(BJ)": -98.7, "ωB97M-V in C-PCM": -140.9}, "energy_without_thermal_terms_by_ωB97M-V_kJ_per_mol": -168.9, "note": "By ωB97M-V, with the thermal terms, it lies under a neighbouring minimum, and so is no barrier from that side.", "centre": "Sc6", "centre's_charge": 1.14, "centre's_neighbours": [{"atoms": "Sc6–N5", "group": "NH₂(Sc), which leaves", "length_ang": 2.18, "bond_order": 0.5, "charge": -0.98, "hydrogen_bonds_accepted": 0}, {"atoms": "Sc6–O1", "group": "OH₂", "length_ang": 2.283, "bond_order": 0.28, "charge": -0.7, "hydrogen_bonds_accepted": 0, "angle_from_the_leaving_atom": 179}, {"atoms": "Sc6–Cl8", "group": "Cl", "length_ang": 2.47, "bond_order": 0.7, "charge": -0.57, "hydrogen_bonds_accepted": 0, "angle_from_the_leaving_atom": 97}, {"atoms": "Sc6–Cl9", "group": "Cl", "length_ang": 2.504, "bond_order": 0.64, "charge": -0.59, "hydrogen_bonds_accepted": 0, "angle_from_the_leaving_atom": 89}, {"atoms": "Sc6–O11", "group": "OH(O)", "length_ang": 2.209, "bond_order": 0.33, "charge": -0.46, "hydrogen_bonds_accepted": 0, "angle_from_the_leaving_atom": 99}, {"atoms": "Sc6–O14", "group": "OH", "length_ang": 2.059, "bond_order": 0.52, "charge": -0.86, "hydrogen_bonds_accepted": 2, "angle_from_the_leaving_atom": 89}], "other_changing_bonds": [{"atoms": "O3–H20", "length_ang": 1.226, "bond_order": 0.4}, {"atoms": "O11–H20", "length_ang": 1.186, "bond_order": 0.43}]}, {"point": "intermediate 2", "what": "an intermediate with the bond whole, and a new group other than water on the metal", "molecules": "Sc₂H₁₅NO₉Cl₂", "free_energy_at_25_C_kJ_per_mol": {"ωB97M-V": -112.3, "PBE0-D3(BJ)": -82.9, "r²SCAN-D4": -110.0, "LC-ωPBE-D3(BJ)": -98.4, "ωB97M-V in C-PCM": -141.4}, "energy_without_thermal_terms_by_ωB97M-V_kJ_per_mol": -189.0, "note": "It's the same molecule as intermediate 4, but for its conformer and any protons away from the centre, with a side-on ligand's further bond counted otherwise. So no saddle need be crossed between them.", "centre": "Sc6", "centre's_charge": 1.18, "centre's_neighbours": [{"atoms": "Sc6–N5", "group": "NH₂(Sc), which leaves", "length_ang": 2.177, "bond_order": 0.49, "charge": -0.98, "hydrogen_bonds_accepted": 0}, {"atoms": "Sc6–O7", "group": "OH₂", "length_ang": 2.268, "bond_order": 0.29, "charge": -0.7, "hydrogen_bonds_accepted": 0, "angle_from_the_leaving_atom": 175}, {"atoms": "Sc6–Cl8", "group": "Cl", "length_ang": 2.546, "bond_order": 0.58, "charge": -0.62, "hydrogen_bonds_accepted": 0, "angle_from_the_leaving_atom": 92}, {"atoms": "Sc6–Cl9", "group": "Cl", "length_ang": 2.611, "bond_order": 0.48, "charge": -0.6, "hydrogen_bonds_accepted": 1, "angle_from_the_leaving_atom": 88}, {"atoms": "Sc6–O10", "group": "OH(O)", "length_ang": 2.191, "bond_order": 0.31, "charge": -0.42, "hydrogen_bonds_accepted": 0, "angle_from_the_leaving_atom": 88}, {"atoms": "Sc6–O11", "group": "O(O)", "length_ang": 2.046, "bond_order": 0.5, "charge": -0.51, "hydrogen_bonds_accepted": 1, "angle_from_the_leaving_atom": 100}, {"atoms": "Sc6–O14", "group": "OH₂", "length_ang": 2.271, "bond_order": 0.29, "charge": -0.7, "hydrogen_bonds_accepted": 0, "angle_from_the_leaving_atom": 94}]}, {"point": "held point 1", "what": "No lower saddle was found for this part, in which Sc6–O11 goes from 2.20 to 2.14 Å and Sc6–N5 breaks. In its place this is the structure relaxed with N5–Sc6 held apart, from which DFT falls to the bonded side when it's let go.", "force_left_on_that_bond_eV_per_ang": 0.07, "free_energy_at_25_C_kJ_per_mol": {"ωB97M-V": -51.7, "PBE0-D3(BJ)": -37.2, "r²SCAN-D4": -63.0, "LC-ωPBE-D3(BJ)": -39.9, "ωB97M-V in C-PCM": -78.4}, "energy_without_thermal_terms_by_ωB97M-V_kJ_per_mol": -112.0, "centre": "Sc6", "centre's_charge": 1.16, "centre's_neighbours": [{"atoms": "Sc6–N5", "group": "NH₂(Sc), which leaves", "length_ang": 3.788, "bond_order": 0, "charge": -0.99, "hydrogen_bonds_accepted": 0}, {"atoms": "Sc6–Cl8", "group": "Cl", "length_ang": 2.414, "bond_order": 0.78, "charge": -0.53, "hydrogen_bonds_accepted": 0, "angle_from_the_leaving_atom": 178}, {"atoms": "Sc6–Cl9", "group": "Cl", "length_ang": 2.435, "bond_order": 0.71, "charge": -0.56, "hydrogen_bonds_accepted": 0, "angle_from_the_leaving_atom": 76}, {"atoms": "Sc6–O10", "group": "O(O)", "length_ang": 2.019, "bond_order": 0.55, "charge": -0.52, "hydrogen_bonds_accepted": 1, "angle_from_the_leaving_atom": 67}, {"atoms": "Sc6–O11", "group": "OH(O)", "length_ang": 2.136, "bond_order": 0.33, "charge": -0.45, "hydrogen_bonds_accepted": 0, "angle_from_the_leaving_atom": 82}, {"atoms": "Sc6–O14", "group": "OH", "length_ang": 1.994, "bond_order": 0.65, "charge": -0.87, "hydrogen_bonds_accepted": 1, "angle_from_the_leaving_atom": 69}]}, {"point": "the products' complex", "molecules": "ScH₁₁NO₅⁺ + ScH₄O₄Cl₂⁻", "free_energy_at_25_C_kJ_per_mol": {"ωB97M-V": -175.8, "PBE0-D3(BJ)": -155.7, "r²SCAN-D4": -184.5, "LC-ωPBE-D3(BJ)": -166.4, "ωB97M-V in C-PCM": -206.9}, "energy_without_thermal_terms_by_ωB97M-V_kJ_per_mol": -240.8, "centre": "Sc6", "centre's_charge": 1.16, "centre's_neighbours": [{"atoms": "Sc6–N5", "group": "NH₃(Sc), which leaves", "length_ang": 6.328, "bond_order": 0, "charge": -0.81, "hydrogen_bonds_accepted": 0}, {"atoms": "Sc6–O3", "group": "OH₂", "length_ang": 2.153, "bond_order": 0.39, "charge": -0.74, "hydrogen_bonds_accepted": 0}, {"atoms": "Sc6–Cl8", "group": "Cl", "length_ang": 2.495, "bond_order": 0.62, "charge": -0.61, "hydrogen_bonds_accepted": 0}, {"atoms": "Sc6–Cl9", "group": "Cl", "length_ang": 2.481, "bond_order": 0.65, "charge": -0.6, "hydrogen_bonds_accepted": 0}, {"atoms": "Sc6–O10", "group": "O(O)", "length_ang": 2.008, "bond_order": 0.55, "charge": -0.53, "hydrogen_bonds_accepted": 1}, {"atoms": "Sc6–O11", "group": "O(O)", "length_ang": 2.024, "bond_order": 0.51, "charge": -0.55, "hydrogen_bonds_accepted": 1}, {"atoms": "Sc6–O13", "group": "OH₂", "length_ang": 2.244, "bond_order": 0.3, "charge": -0.7, "hydrogen_bonds_accepted": 0}]}], "barrier": {"at_25_C_kJ_per_mol": {"ωB97M-V": 60.6, "PBE0-D3(BJ)": 55.8, "r²SCAN-D4": 53.3, "LC-ωPBE-D3(BJ)": 61.7, "ωB97M-V in C-PCM": 63.0}, "range_over_the_methods_kJ_per_mol": 9.7, "that_range_as_percent_of_ωB97M-V's_barrier": 16, "by_ωB97M-V_it_runs": "from intermediate 2 to held point 1", "its_parts_by_ωB97M-V_kJ_per_mol": {"energy_in_a_vacuum": 189.0, "the_continuum": -112.0, "zero_point_energy": -11.6, "thermal_enthalpy": 1.2, "minus_T_times_entropy": -6.1}, "the_same_rise_by_the_structures'_B3LYP-D4_kJ_per_mol": 41.5, "the_same_rise_in_repeats_kJ_per_mol": {"ωB97M-V/def2-QZVPPD": 59.3, "ωB97M-V by Psi4": 60.3}}, "rates": [{"celsius": 25, "barrier_by_ωB97M-V_kJ_per_mol": 60.6, "log10_of_the_rate_per_second_with_1_mol_per_L_of_etchant": {"ωB97M-V": 2.2, "PBE0-D3(BJ)": 3.0, "r²SCAN-D4": 3.5, "LC-ωPBE-D3(BJ)": 2.0, "ωB97M-V in C-PCM": 1.8}}, {"celsius": 80, "barrier_by_ωB97M-V_kJ_per_mol": 60.3, "log10_of_the_rate_per_second_with_1_mol_per_L_of_etchant": {"ωB97M-V": 4.0, "PBE0-D3(BJ)": 4.7, "r²SCAN-D4": 5.0, "LC-ωPBE-D3(BJ)": 3.8, "ωB97M-V in C-PCM": 3.6}}], "another_path": {"mechanism": "binding first: the metal takes a new group, beside its waters or in place of one, and the bond breaks afterwards", "points": ["the reactants' complex", "saddle 1", "intermediate 1", "saddle 2", "intermediate 2", {"point": "saddle 3", "what": "Between the two ends of its descents, Sc6–O11 goes from 2.19 to 2.05 Å and H17 moves from O11 to O12.", "unstable_mode_per_cm": "770i", "that_mode_mostly_changes": ["O12–H17", "O11–H17"], "free_energy_at_25_C_kJ_per_mol": {"ωB97M-V": -114.4, "PBE0-D3(BJ)": -88.7, "r²SCAN-D4": -119.4, "LC-ωPBE-D3(BJ)": -102.8, "ωB97M-V in C-PCM": -141.8}, "energy_without_thermal_terms_by_ωB97M-V_kJ_per_mol": -185.6, "note": "By ωB97M-V, with the thermal terms, it lies under a neighbouring minimum, and so is no barrier from that side.", "centre": "Sc6", "centre's_charge": 1.15, "centre's_neighbours": [{"atoms": "Sc6–N5", "group": "NH₂(Sc), which leaves", "length_ang": 2.201, "bond_order": 0.43, "charge": -0.99, "hydrogen_bonds_accepted": 0}, {"atoms": "Sc6–O3", "group": "OH₂", "length_ang": 2.279, "bond_order": 0.27, "charge": -0.71, "hydrogen_bonds_accepted": 0, "angle_from_the_leaving_atom": 85}, {"atoms": "Sc6–Cl8", "group": "Cl", "length_ang": 2.599, "bond_order": 0.52, "charge": -0.59, "hydrogen_bonds_accepted": 1, "angle_from_the_leaving_atom": 86}, {"atoms": "Sc6–Cl9", "group": "Cl", "length_ang": 2.54, "bond_order": 0.61, "charge": -0.61, "hydrogen_bonds_accepted": 0, "angle_from_the_leaving_atom": 165}, {"atoms": "Sc6–O10", "group": "O(O)", "length_ang": 2.038, "bond_order": 0.52, "charge": -0.52, "hydrogen_bonds_accepted": 1, "angle_from_the_leaving_atom": 101}, {"atoms": "Sc6–O11", "group": "OH(O)", "length_ang": 2.119, "bond_order": 0.39, "charge": -0.47, "hydrogen_bonds_accepted": 0, "angle_from_the_leaving_atom": 89}, {"atoms": "Sc6–O14", "group": "OH₂", "length_ang": 2.333, "bond_order": 0.24, "charge": -0.72, "hydrogen_bonds_accepted": 0, "angle_from_the_leaving_atom": 84}], "other_changing_bonds": [{"atoms": "O11–H17", "length_ang": 1.205, "bond_order": 0.42}, {"atoms": "O12–H17", "length_ang": 1.226, "bond_order": 0.4}], "other_imaginary_modes_counted_as_real_per_cm": ["17i"]}, {"point": "intermediate 3", "what": "an intermediate with the bond whole, and a new group other than water on the metal", "molecules": "Sc₂H₁₃NO₈Cl₂ + H₂O", "free_energy_at_25_C_kJ_per_mol": {"ωB97M-V": -112.2, "PBE0-D3(BJ)": -93.1, "r²SCAN-D4": -116.3, "LC-ωPBE-D3(BJ)": -101.6, "ωB97M-V in C-PCM": -137.1}, "energy_without_thermal_terms_by_ωB97M-V_kJ_per_mol": -188.3, "centre": "Sc6", "centre's_charge": 1.15, "centre's_neighbours": [{"atoms": "Sc6–N5", "group": "NH₂(Sc), which leaves", "length_ang": 2.203, "bond_order": 0.47, "charge": -1.0, "hydrogen_bonds_accepted": 0}, {"atoms": "Sc6–Cl8", "group": "Cl", "length_ang": 2.49, "bond_order": 0.65, "charge": -0.59, "hydrogen_bonds_accepted": 0, "angle_from_the_leaving_atom": 92}, {"atoms": "Sc6–Cl9", "group": "Cl", "length_ang": 2.524, "bond_order": 0.57, "charge": -0.58, "hydrogen_bonds_accepted": 1, "angle_from_the_leaving_atom": 90}, {"atoms": "Sc6–O10", "group": "O(O)", "length_ang": 2.024, "bond_order": 0.52, "charge": -0.56, "hydrogen_bonds_accepted": 1, "angle_from_the_leaving_atom": 101}, {"atoms": "Sc6–O11", "group": "O(O)", "length_ang": 2.028, "bond_order": 0.51, "charge": -0.54, "hydrogen_bonds_accepted": 1, "angle_from_the_leaving_atom": 95}, {"atoms": "Sc6–O14", "group": "OH₂", "length_ang": 2.283, "bond_order": 0.28, "charge": -0.7, "hydrogen_bonds_accepted": 0, "angle_from_the_leaving_atom": 172}]}, {"point": "saddle 4", "what": "Between the two ends of its descents, Sc6–N5 breaks and H21 moves from O14 to N5.", "unstable_mode_per_cm": "190i", "that_mode_mostly_changes": ["N5–H21", "N5–Sc6"], "free_energy_at_25_C_kJ_per_mol": {"ωB97M-V": -50.3, "PBE0-D3(BJ)": -40.8, "r²SCAN-D4": -65.6, "LC-ωPBE-D3(BJ)": -41.5, "ωB97M-V in C-PCM": -70.1}, "energy_without_thermal_terms_by_ωB97M-V_kJ_per_mol": -123.9, "centre": "Sc6", "centre's_charge": 1.17, "centre's_neighbours": [{"atoms": "Sc6–N5", "group": "NH₂(Sc), which leaves", "length_ang": 2.902, "bond_order": 0.11, "charge": -1.0, "hydrogen_bonds_accepted": 1}, {"atoms": "Sc6–Cl8", "group": "Cl", "length_ang": 2.409, "bond_order": 0.81, "charge": -0.51, "hydrogen_bonds_accepted": 0, "angle_from_the_leaving_atom": 155}, {"atoms": "Sc6–Cl9", "group": "Cl", "length_ang": 2.485, "bond_order": 0.62, "charge": -0.56, "hydrogen_bonds_accepted": 1, "angle_from_the_leaving_atom": 79}, {"atoms": "Sc6–O10", "group": "O(O)", "length_ang": 2.006, "bond_order": 0.54, "charge": -0.53, "hydrogen_bonds_accepted": 1, "angle_from_the_leaving_atom": 91}, {"atoms": "Sc6–O11", "group": "O(O)", "length_ang": 1.991, "bond_order": 0.57, "charge": -0.54, "hydrogen_bonds_accepted": 1, "angle_from_the_leaving_atom": 97}, {"atoms": "Sc6–O14", "group": "OH₂", "length_ang": 2.17, "bond_order": 0.33, "charge": -0.77, "hydrogen_bonds_accepted": 0, "angle_from_the_leaving_atom": 60}], "other_changing_bonds": [{"atoms": "N5–H21", "length_ang": 1.602, "bond_order": 0.2}, {"atoms": "O14–H21", "length_ang": 1.047, "bond_order": 0.61}]}, "the products' complex"], "barrier_at_25_C_kJ_per_mol": {"ωB97M-V": 62.0, "PBE0-D3(BJ)": 52.3, "r²SCAN-D4": 50.7, "LC-ωPBE-D3(BJ)": 60.1, "ωB97M-V in C-PCM": 71.3}}, "other_minima": [{"point": "intermediate 4", "what": "an intermediate with the bond whole, and a new group other than water on the metal", "molecules": "Sc₂H₁₃NO₈Cl₂ + H₂O", "free_energy_at_25_C_kJ_per_mol": {"ωB97M-V": -110.6, "PBE0-D3(BJ)": -91.6, "r²SCAN-D4": -113.9, "LC-ωPBE-D3(BJ)": -99.9, "ωB97M-V in C-PCM": -137.7}, "energy_without_thermal_terms_by_ωB97M-V_kJ_per_mol": -183.0, "centre": "Sc6", "centre's_charge": 1.17, "centre's_neighbours": [{"atoms": "Sc6–N5", "group": "NH₂(Sc), which leaves", "length_ang": 2.174, "bond_order": 0.5, "charge": -0.99, "hydrogen_bonds_accepted": 0}, {"atoms": "Sc6–Cl8", "group": "Cl", "length_ang": 2.47, "bond_order": 0.68, "charge": -0.58, "hydrogen_bonds_accepted": 0, "angle_from_the_leaving_atom": 92}, {"atoms": "Sc6–Cl9", "group": "Cl", "length_ang": 2.48, "bond_order": 0.64, "charge": -0.55, "hydrogen_bonds_accepted": 1, "angle_from_the_leaving_atom": 92}, {"atoms": "Sc6–O10", "group": "O(O)", "length_ang": 2.034, "bond_order": 0.5, "charge": -0.53, "hydrogen_bonds_accepted": 1, "angle_from_the_leaving_atom": 100}, {"atoms": "Sc6–O11", "group": "OH(O)", "length_ang": 2.134, "bond_order": 0.34, "charge": -0.44, "hydrogen_bonds_accepted": 0, "angle_from_the_leaving_atom": 92}, {"atoms": "Sc6–O14", "group": "OH₂", "length_ang": 2.27, "bond_order": 0.29, "charge": -0.7, "hydrogen_bonds_accepted": 0, "angle_from_the_leaving_atom": 174}]}], "net_reaction": {"about": "That bond's reaction with the neutral reagent, between separate molecules in the continuum with no explicit water, each at 1 mol/L but for water, which is pure. The form of [OH][Sc]([OH])(<-[OH2])[NH][Sc](<-[OH2])([Cl])[Cl] that is used has NH₂(Sc)(Sc) and OH(Sc) in place of the named form's NH(Sc)(Sc) and OH₂(Sc), since none was found that is clearly lower by ωB97M-V. The form of [NH2][Sc]([OH])([OH])<-[OH2] that is used has NH₃(Sc) and OH(Sc) in place of the named form's NH₂(Sc) and OH₂(Sc), since none was found that is clearly lower by ωB97M-V. Against eight measured equilibria, ωB97M-V's net reactions are 28 kJ/mol (109%) too favourable for the four in which HF replaces a borate's OH, and 6 (47%) off on average for the rest.", "smiles": "OO + [OH][Sc]([OH])(<-[OH2])[NH][Sc](<-[OH2])([Cl])[Cl] >> O[O][Sc](<-[OH2])([Cl])[Cl] + [NH2][Sc]([OH])([OH])<-[OH2]", "free_energy_at_25_C_kJ_per_mol": {"ωB97M-V": -59.8, "PBE0-D3(BJ)": -52.3, "r²SCAN-D4": -67.0, "LC-ωPBE-D3(BJ)": -53.2, "CCSD(T)": -61.8, "ωB97M-V in C-PCM": -59.6}, "energy_without_thermal_terms_by_ωB97M-V_kJ_per_mol": -51.6}, "other_saddles_or_held_points": {"about": "These are the structures' own B3LYP-D4 energies, with no thermal terms, above the reactants' complex. None is on the paths above.", "list": [{"between": ["intermediate 4", "intermediate 3"], "is_a_saddle": true, "energy_kJ_per_mol": -6.8, "changing_bonds_ang": ["O–H 1.14", "O–H 1.28"]}, {"between": ["the reactants' complex", "intermediate 2"], "is_a_saddle": true, "energy_kJ_per_mol": 47.8, "changing_bonds_ang": ["Sc–O 3.37", "O–H 1.57"]}]}, "starts_in_the_search": 10686, "doubts": ["Some of these results are doubtful; see the notes after them."], "series": ["MCl₂(H₂O)–NHM(OH)₂(H₂O), in which what changes is the element M", "ScCl₂(H₂O)–NHSc(OH)₂(H₂O) with each etchant"], "structures_ang": {"the separate cluster": ["O -0.447 -0.907 1.750", "Sc -0.114 -1.433 -0.293", "O -1.420 -2.683 -0.954", "O 1.736 -1.859 -0.583", "N -0.425 0.530 -1.182", "Sc 0.366 2.168 -0.075", "O 0.136 1.602 1.776", "Cl -0.816 4.180 -0.576", "Cl 2.656 2.326 -0.706", "H -1.290 -1.116 2.184", "H -1.351 -3.547 -1.381", "H -0.036 0.534 -2.133", "H 2.232 -2.561 -1.023", "H -1.438 0.659 -1.299", "H 0.461 2.026 2.584", "H -0.251 0.081 1.909"], "the reactants' complex": ["O 0.358 -2.852 -0.865", "Sc 0.211 -1.734 1.000", "O 0.188 -3.366 2.072", "O -0.225 -0.527 2.796", "N -1.472 -0.614 0.197", "Sc -1.150 1.466 -0.417", "O -0.761 3.647 -0.875", "Cl -1.606 2.143 2.050", "Cl -3.447 1.949 -1.159", "O 2.420 -0.634 -2.095", "O 1.155 -1.080 -2.629", "O 1.923 -0.780 0.524", "O -0.424 0.865 -2.185", "O 0.959 1.651 0.275", "H 0.620 -2.260 -1.633", "H -0.239 -3.487 2.931", "H 0.417 -0.470 3.522", "H -0.607 0.378 2.677", "H -1.821 -1.106 -0.631", "H -1.482 4.292 -0.802", "H 0.020 4.072 -0.483", "H 1.042 2.104 1.128", "H 0.525 -0.275 -2.476", "H 2.744 -0.870 1.029", "H 2.284 -0.710 -1.102", "H -0.438 1.469 -2.941", "H -2.248 -0.625 0.867", "H -0.375 -3.412 -1.165", "H 1.428 0.766 0.389"], "saddle 1": ["O 1.648 2.924 1.018", "Sc 0.129 1.264 0.928", "O -0.585 2.090 -0.990", "O 1.822 0.481 -0.286", "N -1.298 -0.299 0.493", "Sc -0.644 -2.271 -0.269", "O 0.328 -2.444 1.471", "Cl 0.240 -4.482 -1.145", "Cl -2.951 -3.151 -0.085", "O -0.953 0.123 -2.847", "O -2.054 -0.688 -2.389", "O 0.944 -0.131 2.392", "O -0.879 2.331 2.211", "O 0.658 -1.380 -1.614", "H 2.335 3.048 0.344", "H -0.073 2.810 -1.392", "H 0.941 -3.179 1.614", "H 2.589 0.147 0.202", "H -1.764 -0.516 1.380", "H -2.277 -1.214 -3.178", "H 1.198 -1.988 -2.139", "H -0.771 1.437 -1.716", "H 1.423 3.806 1.352", "H 0.758 -1.099 2.099", "H 0.613 -0.046 3.299", "H -0.635 3.131 2.695", "H -2.046 0.024 -0.125", "H -0.173 -0.434 -2.475", "H 1.478 -0.293 -0.851"], "intermediate 1": ["O 0.908 3.417 0.443", "Sc -0.092 1.430 0.941", "O -1.128 1.616 -0.801", "O 1.743 0.673 -0.087", "N -0.411 -0.724 1.265", "Sc -0.747 -2.070 -0.407", "O -1.067 -3.393 -2.247", "Cl -0.221 -4.171 0.741", "Cl -3.204 -1.934 -0.013", "O -0.115 -0.418 -2.979", "O -1.177 -0.532 -2.005", "O 1.400 1.556 2.649", "O -1.437 2.157 2.171", "O 1.152 -1.640 -1.077", "H 1.300 3.917 1.178", "H -0.873 -2.960 -3.095", "H -0.607 -4.247 -2.276", "H 2.137 1.239 -0.767", "H 0.426 -1.060 1.753", "H -1.196 0.433 -1.528", "H 1.838 -2.314 -1.178", "H -1.955 2.115 -0.852", "H 0.373 4.056 -0.054", "H 2.212 1.029 2.584", "H 1.075 1.435 3.555", "H -1.398 2.327 3.121", "H -1.176 -0.830 1.937", "H 0.624 -0.863 -2.466", "H 1.615 -0.244 -0.504"], "saddle 2": ["O -1.384 -3.538 -1.834", "Sc 0.121 1.490 0.838", "O -1.123 1.552 -0.818", "O 1.064 3.412 0.071", "N -0.179 -0.623 1.323", "Sc -0.759 -2.052 -0.218", "O 1.792 0.624 -0.365", "Cl -0.052 -4.081 1.001", "Cl -3.128 -1.858 0.571", "O -0.475 -0.604 -2.934", "O -1.373 -0.634 -1.797", "O 1.776 1.716 2.348", "O -1.102 2.309 2.117", "O 1.047 -1.724 -1.151", "H -2.044 -3.244 -2.483", "H 2.125 1.145 -1.110", "H 1.595 -0.308 -0.717", "H 0.490 3.999 -0.448", "H 0.712 -0.956 1.706", "H -1.298 0.461 -1.349", "H 1.715 -2.415 -1.250", "H -1.958 2.040 -0.791", "H -1.648 -4.435 -1.574", "H 2.582 1.186 2.239", "H 1.556 1.680 3.293", "H -1.044 2.583 3.041", "H -0.846 -0.683 2.097", "H 0.331 -1.026 -2.521", "H 1.509 3.984 0.717"], "intermediate 2": ["O -1.119 -1.787 1.584", "Sc -1.878 -0.184 0.185", "O -3.685 -1.413 -0.381", "O -3.170 0.620 1.452", "N -0.083 0.883 0.860", "Sc 1.797 0.631 -0.209", "O 3.845 0.392 -1.152", "Cl 2.246 3.137 -0.220", "Cl 1.948 -1.765 0.818", "O 0.705 1.009 -2.071", "O 1.119 -0.377 -1.855", "O -1.024 -1.727 -1.235", "O -1.753 1.029 -1.458", "O 3.066 0.903 1.655", "H -0.147 -1.903 1.453", "H -3.732 -1.910 -1.213", "H -0.165 -1.303 -1.548", "H -2.911 1.368 2.007", "H -0.298 1.884 0.811", "H -2.313 0.824 -2.221", "H 2.974 0.249 2.366", "H -4.584 -1.103 -0.192", "H -1.238 -1.611 2.531", "H -0.789 -2.602 -0.892", "H 4.514 1.084 -1.021", "H -0.328 1.024 -1.880", "H 0.073 0.691 1.854", "H 3.868 0.175 -2.098", "H 3.061 1.781 2.068"], "held point 1": ["O 2.617 1.745 0.988", "Sc 0.526 0.829 0.778", "O -0.257 2.598 -0.268", "O 1.214 -1.051 1.651", "N -1.369 0.132 0.939", "Sc -0.951 -2.838 -1.375", "O -1.487 1.607 -2.405", "Cl -0.665 -4.776 -2.785", "Cl -3.197 -3.107 -0.474", "O -1.270 -1.111 -2.371", "O 0.163 -1.418 -2.517", "O 0.412 1.929 2.701", "O 1.231 0.207 -1.030", "O 0.272 -2.958 0.196", "H 3.035 1.951 1.839", "H -0.845 3.198 0.217", "H -2.434 1.804 -2.457", "H 0.984 -1.227 2.576", "H -1.648 -0.784 1.291", "H 0.660 -0.689 -1.878", "H 0.379 -3.814 0.636", "H -0.762 2.297 -1.082", "H 3.326 1.406 0.419", "H 1.127 2.350 3.203", "H -0.320 1.782 3.321", "H 2.031 0.584 -1.423", "H -2.204 0.586 0.568", "H -1.428 0.615 -2.368", "H 0.859 -1.845 1.108"], "the products' complex": ["O 1.757 0.359 0.945", "Sc 1.164 1.017 -1.057", "O -1.115 -2.166 -0.649", "O 2.972 1.269 -1.748", "N 0.142 1.991 -2.878", "Sc -1.416 -2.327 1.477", "O -0.842 1.169 -0.137", "Cl -3.841 -2.514 0.918", "Cl 0.040 -4.331 1.609", "O -0.044 -1.020 2.141", "O -1.335 -0.345 1.877", "O 0.750 -0.840 -1.704", "O -2.096 -2.859 3.549", "O 1.271 3.155 -0.263", "H 1.063 -0.216 1.429", "H -1.908 -1.970 -1.170", "H 1.333 -1.363 -2.271", "H 3.590 2.010 -1.714", "H 0.279 3.004 -2.915", "H -2.858 -2.382 3.915", "H 0.504 1.617 -3.760", "H -0.331 -1.643 -1.089", "H 2.604 -0.106 1.016", "H 0.757 3.385 0.528", "H -1.063 0.576 0.669", "H -1.430 -2.878 4.256", "H -0.869 1.833 -2.890", "H -1.231 2.037 0.041", "H 2.153 3.536 -0.125"], "saddle 3": ["O 2.299 0.327 -0.783", "Sc 0.353 1.434 -0.945", "O -2.336 -2.418 0.177", "O -0.952 2.819 -1.399", "N -0.941 0.262 0.363", "Sc -0.300 -1.757 0.959", "O 1.825 2.771 -2.034", "Cl 1.307 -0.554 2.610", "Cl -0.137 -4.066 2.005", "O 1.337 -1.994 -0.231", "O 0.145 -2.162 -1.073", "O 0.055 -0.097 -2.349", "O 1.150 2.193 1.015", "O -1.754 -1.429 2.754", "H 2.930 0.609 -0.104", "H -3.001 -2.696 0.826", "H 0.083 -1.166 -1.749", "H -0.814 3.616 -1.926", "H -1.184 0.807 1.195", "H 0.595 2.837 1.484", "H -1.799 -2.226 3.308", "H -2.314 -3.120 -0.493", "H 2.031 -0.626 -0.555", "H -0.763 -0.071 -2.866", "H 1.529 3.449 -2.662", "H 1.260 1.433 1.638", "H -1.826 0.129 -0.137", "H 2.664 2.424 -2.377", "H -1.442 -0.727 3.349"], "intermediate 3": ["O 1.584 0.180 -0.599", "Sc -0.186 1.540 -0.634", "O 1.228 2.622 -2.015", "O -1.390 3.057 -0.805", "N -1.411 0.160 0.529", "Sc -1.135 -2.025 0.459", "O 2.187 0.323 2.133", "Cl -3.589 -2.440 0.523", "Cl 0.058 -1.950 2.682", "O 0.484 -2.172 -0.747", "O -0.768 -2.077 -1.534", "O -0.809 0.334 -2.323", "O 0.781 2.361 1.155", "O -1.056 -4.299 0.642", "H 2.052 0.169 0.262", "H 0.894 3.261 -2.663", "H -0.792 -0.673 -2.090", "H -1.291 3.974 -1.089", "H -1.375 0.455 1.510", "H 0.251 2.884 1.776", "H -0.219 -4.708 0.915", "H 1.945 2.135 -2.454", "H 1.216 -0.760 -0.707", "H -0.354 0.447 -3.171", "H 1.585 -0.401 2.418", "H 1.313 1.712 1.688", "H -2.381 0.326 0.242", "H 2.931 0.322 2.754", "H -1.751 -4.756 1.142"], "saddle 4": ["O -1.236 -1.760 1.647", "Sc -1.325 0.100 0.447", "O -3.162 -0.736 -0.606", "O -2.545 0.989 1.676", "N 0.552 0.800 1.219", "Sc 2.525 1.080 -0.891", "O 0.944 -2.984 0.615", "Cl 4.542 1.929 -1.897", "Cl 3.405 -0.922 0.290", "O 1.088 1.549 -2.209", "O 1.494 0.127 -2.303", "O -0.385 -1.224 -1.074", "O -1.224 1.608 -1.111", "O 2.063 2.766 0.395", "H -0.435 -2.311 1.461", "H -3.085 -1.085 -1.508", "H 0.325 -0.733 -1.596", "H -3.494 0.950 1.850", "H 0.331 1.264 2.108", "H -0.324 1.604 -1.602", "H 1.350 2.131 0.824", "H -4.004 -0.255 -0.573", "H -1.296 -1.666 2.611", "H 0.070 -2.002 -0.688", "H 1.781 -2.475 0.611", "H -1.920 1.622 -1.785", "H 1.173 0.033 1.497", "H 1.194 -3.920 0.592", "H 1.596 3.521 0.003"], "intermediate 4": ["O 1.595 0.142 -0.768", "Sc -0.232 1.451 -0.790", "O 1.185 2.670 -2.090", "O -1.515 2.922 -0.923", "N -1.269 0.182 0.686", "Sc -1.048 -1.981 0.716", "O 2.374 0.416 1.882", "Cl -3.465 -2.330 1.093", "Cl 0.368 -1.911 2.750", "O 0.365 -2.216 -0.728", "O -0.931 -2.091 -1.412", "O -0.822 0.207 -2.316", "O 0.848 2.424 0.932", "O -1.030 -4.248 0.827", "H 2.085 0.180 0.082", "H 0.790 3.310 -2.704", "H -0.909 -1.104 -1.861", "H -1.456 3.821 -1.272", "H -1.083 0.554 1.622", "H 0.301 2.902 1.574", "H -0.183 -4.718 0.890", "H 1.861 2.195 -2.600", "H 1.229 -0.788 -0.812", "H -1.612 0.429 -2.828", "H 1.839 -0.307 2.274", "H 1.421 1.805 1.451", "H -2.267 0.360 0.529", "H 3.204 0.444 2.383", "H -1.645 -4.720 1.411"]}, "notes_on_the_results": {"doubts": ["The highest point of the climb is held point 1, and no saddle, so the barrier is only a rough one."]}, "run_times": ["search by a learned potential (OrbMol-v2) plus a model of solvation (29 atoms): 1,231 s on 32 vCPUs (AMD EPYC).", "convergence of saddles, with the descents to their ends, by B3LYP-D4 in C-PCM water, in PySCF, 13 runs (29 atoms): 677 to 5,857 s each on 16 vCPUs (AMD EPYC, Intel Xeon).", "relaxation of the lowest candidates by B3LYP-D4 in C-PCM water, in PySCF, 9 runs (29 atoms): 550 to 1,567 s each on 16 vCPUs (AMD EPYC, Intel Xeon).", "search by a learned potential (OrbMol-v2) plus a model of solvation, 10 runs (11 to 29 atoms): 44 to 3,314 s each on 16 vCPUs (AMD EPYC).", "vibrations by B3LYP-D4 in C-PCM water, in PySCF, 13 runs (29 atoms): 858 to 1,906 s each on 32 vCPUs (AMD EPYC, Intel Xeon).", "def2-TZVPD single points in PySCF, in four functionals in SMD water, and in ωB97M-V also in C-PCM and a vacuum, 18 runs (29 atoms): 983 to 2,223 s each on 8 vCPUs (AMD EPYC, Intel Xeon).", "relaxation of the lowest candidates by B3LYP-D4 in C-PCM water, in PySCF (16 atoms): 390 s on 8 vCPUs (AMD EPYC).", "vibrations by B3LYP-D4 in C-PCM water, in PySCF (16 atoms): 499 s on 16 vCPUs (AMD EPYC).", "relaxation of the lowest candidates by B3LYP-D4 in C-PCM water, in PySCF, 4 runs (4 to 13 atoms): 19 to 310 s each on 4 vCPUs (AMD EPYC).", "vibrations by B3LYP-D4 in C-PCM water, in PySCF, 4 runs (4 to 13 atoms): 13 to 231 s each on 4 vCPUs (AMD EPYC, Intel Xeon).", "search by a learned potential (OrbMol-v2) plus a model of solvation, 2 runs (4 to 9 atoms): 60 to 166 s each on 4 vCPUs (AMD EPYC).", "ωB97M-V/def2-QZVPPD single point in SMD water, in PySCF, 11 runs (29 atoms): 270 to 478 s each on 32 vCPUs (AMD EPYC, Intel Xeon).", "def2-TZVPD single points in PySCF, in four functionals in SMD water, and in ωB97M-V also in C-PCM and a vacuum, 5 runs (4 to 16 atoms): 22 to 586 s each on 4 vCPUs (AMD EPYC, Intel Xeon).", "ωB97M-V/def2-QZVPPD single point in SMD water, in PySCF (16 atoms): 243 s on 8 vCPUs (AMD EPYC).", "ωB97M-V/def2-QZVPPD single point in SMD water, in PySCF (13 atoms): 65 s on 4 vCPUs (AMD EPYC)."]}